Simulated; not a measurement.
{"formula": "La8CuAu2", "space_group": "C2/m", "property": "electric field gradients and quadrupole couplings", "method": {"name": "r²SCAN", "program": "dft", "known_error": "These runs use's own PAW data, which differ from the ground state's."}, "notes": ["The gradients are for atoms at rest. Vzz is the tensor's principal value of largest size. A coupling is the size of eQVzz/h, for the isotope's tabulated quadrupole moment Q (Stone, IAEA, INDC(NDS)-0833, 2021). A site's number counts its element's sites in the structure's order.", "Spin–orbit coupling is left out, which can move the gradients at and beside Au. In our tests it moved some heavy elements' by next to nothing, and Bi's in Bi₂Se₃ by over half."], "caution": "Some of these results are doubtful; see the notes after them.", "values": {"sites": {"La1": {"Vzz_1e21_V_per_m2": -5.81, "asymmetry": 0.67, "isotope": "139La", "quadrupole_coupling_size_MHz": 29.0, "highest_NQR_line_MHz": 5.91}, "La2": {"Vzz_1e21_V_per_m2": -9.92, "asymmetry": 0.1, "isotope": "139La", "quadrupole_coupling_size_MHz": 49.4, "highest_NQR_line_MHz": 10.6}, "La3": {"Vzz_1e21_V_per_m2": 10.6, "asymmetry": 0.8, "isotope": "139La", "quadrupole_coupling_size_MHz": 52.8, "highest_NQR_line_MHz": 10.6}, "La4": {"Vzz_1e21_V_per_m2": -7.58, "asymmetry": 0.54, "isotope": "139La", "quadrupole_coupling_size_MHz": 37.8, "highest_NQR_line_MHz": 7.85}, "Cu": {"Vzz_1e21_V_per_m2": 1.72, "asymmetry": 0.3, "isotope": "63Cu", "quadrupole_coupling_size_MHz": 9.14, "highest_NQR_line_MHz": 4.64}, "Au": {"Vzz_1e21_V_per_m2": 21.3, "asymmetry": 0.34, "Vzz_axis": "at 14° to its shortest bond (to La)", "isotope": "197Au", "quadrupole_coupling_size_MHz": 282, "highest_NQR_line_MHz": 143}}}, "structure": {"cell": {"a": 19.172, "b": 5.242, "c": 7.075, "beta": 108.98}, "sites": [["La", "4i", 0.0867, 0, 0.4656], ["La", "4i", 0.1691, 0, 0.0064], ["La", "4i", 0.2994, 0, 0.6595], ["La", "4i", 0.4796, 0, 0.211], ["Cu", "2a", 0, 0, 0], ["Au", "4i", 0.3289, 0, 0.2593]], "relaxed_in": "r²SCAN", "starting_structure": "a calculated one from the Alexandria database"}, "ground_state": {"method": "r²SCAN", "program": "dft", "energy_above_hull_meV_per_atom": null, "magnetic_order": "none"}, "notes_on_the_results": {"notes": ["By Löwdin's projections in the DFT code, Au's d orbitals hold 9.49 electrons, and dxy + dx²−y² − (dxz + dyz)/2 − dz² is +0.01, with z along the axis of Vzz. These counts move charge from anions to cations, so they compare only between sites with like neighbours, and to about 0.03 electron. A positive imbalance makes Vzz more positive, but uneven p orbitals, which aren't counted, often outweigh it.", "The gradient at Au is less sure than the known error says. Those of linear gold(I) were 11 to 38% too small, and those of square-planar gold(III) up to 1.9 mm/s off, most of all where the measured one is near zero.", "At La1, La2, La3, La4 and Cu, a coarser mesh of k-points may change the gradient by up to a quarter, or by 0.04 × 10²¹ V/m² where it is small.", "The remaining notes are on the crystal's structure and ground state.", "We don't give the energy above the hull, which is in doubt."]}, "run_times": {"this_property": ["r²SCAN single point with electric field gradients (11 atoms, 576 k-points): 4.5 min on 4 vCPUs (Intel Xeon).", "r²SCAN single point with electric field gradients on a coarser k-mesh as a check (11 atoms, 288 k-points): 72 s on 4 vCPUs (Intel Xeon).", "r²SCAN single point (11 atoms, 288 k-points): 27 s on 16 vCPUs (AMD EPYC).", "Together these used 30 vCPU-minutes."]}}